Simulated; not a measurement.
{"formula": "Ce3Ru2In3", "space_group": "C2/m", "property": "magnetic moments under pressure", "method": {"name": "r²SCAN, from cells of slightly less and more volume with the shape and atoms relaxed, at 0 K", "program": "dft", "known_error": "In our tests of r²SCAN on three strongly magnetic metals, the net moment's fall with pressure was within 12% of the measured one in two of them, but three times too small in YFe₂, and in 29 crystals whose d ln m/d ln V was 1 or more, another meta-GGA found no magnetic order in half, and typically differed by a factor of two in the rest."}, "notes": ["The remaining notes are on the crystal's structure and ground state.", "r²SCAN leaves the 4f electron of trivalent Ce at the Fermi level, which can make an insulator a metal. A partly filled 4f shell has several states in r²SCAN, and a calculation can end in one that is up to 0.1 eV per atom above the lowest.", "r²SCAN can give a metal moments that are too large, or that the real one lacks, and can choose the wrong order."], "caution": "Some of these results are doubtful; see the notes after them.", "values": {"log_moment_slope_with_log_volume": -0.44, "hydrostatic_bulk_modulus_GPa": 66.9}, "structure": {"cell": {"a": 16.544, "b": 4.868, "c": 4.923, "beta": 95.93}, "sites": [["Ce", "2a", 0, 0, 0], ["Ce", "4i", 0.1733, 0, 0.5638], ["Ru", "4i", 0.2098, 0, 0.138], ["In", "2d", 0, 0.5, 0.5], ["In", "4i", 0.3668, 0, 0.9695]], "relaxed_in": "r²SCAN", "starting_structure": "a calculated one from the Materials Project"}, "ground_state": {"method": "r²SCAN", "program": "dft", "energy_above_hull_meV_per_atom": 1, "magnetic_order": "ferromagnetic", "kind_of_order_is_decided_in_this_method": false}, "notes_on_the_results": {"notes": ["With 2% less and more volume (steps of 0.02 in ln V), and the shape and atoms relaxed, in the same magnetic order, the pressure changes by +1.40 and −1.27 GPa, which is a bulk modulus of 66.9 GPa. Each 1% of volume changes a by 0.45%, b by 0.25% and c by 0.29%, and the angles too.", "The integral of the spin density's size, which is 0.16 μB per atom, changes by +1.08% when squeezed and by −0.67% when stretched, so d ln m/d ln V is −0.44. The net moment changes by +0.012 and −0.007 μB per formula unit.", "Its elastic constants didn't settle whether the structure is mechanically stable, and these results are for it with its symmetry kept.", "The remaining notes are on the crystal's structure and ground state.", "The magnetic order is undecided, since the lowest states are too close to rank with confidence."]}, "run_times": {"this_property": ["r²SCAN relaxation in a fixed cell, with its SCF unconverged, 6 runs (8 atoms, 450 k-points, spin-polarised): 3.0 to 3.7 min each on 16 vCPUs (AMD EPYC), summing to 20 min.", "r²SCAN relaxation in a fixed cell, 7 runs (8 atoms, 450 k-points, spin-polarised): from 4.6 min (1 step) to 32 min (7 steps) on 16 vCPUs (AMD EPYC), summing to 2.4 h.", "Together these used 43 vCPU-hours."]}}